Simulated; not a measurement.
{"formula": "MgNb4Pt5", "space_group": "P4/mmm", "property": "orbital make-up of the electronic states", "method": {"name": "r²SCAN, with Löwdin's projections of the states", "program": "our DFT code", "known_error": "In our tests on 61 crystals, our DFT code and VASP agreed within 0.05 eV on a centre and 1 point on a share nine times in ten, but another choice of orbitals often changes a share by 10 to 60% of itself, and typically moves a centre by 0.1 eV, or by 0.3 for an early metal's d and 0.7 for a metal's p."}, "notes": ["Our DFT code projects the states on free atoms' orbitals, made orthogonal by Löwdin's method, and our own script averages over energy, so counts and shares are approximate.", "A shell's centre is the mean energy of the middle 80% of its filled states, over all its element's atoms, and its marks are the means around their 10% and 90% points. Its count includes its share of the bonds, so a formally empty shell has one too.", "Energies are from the Fermi level, and states are counted down to −12 eV, or −17 for Nb 4d. A shell may have gaps between its marks, so its centre is a mean and needn't be a level. Weight in a distant band can pull a mark far out, and the centre too.", "Densities of states are of both spins, and are converged to about 5%, except beside narrow peaks and in dips. Those at the Fermi level are averaged over about 0.1 eV, so beside a steep edge they take in its tail.", "The rest of the states lies in shells that aren't named, such as most elements' outer s, or in no orbital, as between the atoms. Most metals' empty p shells aren't projected on, so their neighbours' counts and shares take in part of that weight.", "These states are calculated without spin–orbit coupling, which would split Pt 5d."], "values": {"filled_shells": {"Nb 4d": {"electrons_per_atom": 4.2, "centre_eV": -2.62, "lower_mark_eV": -5.8, "upper_mark_eV": -0.5}, "Pt 5d": {"electrons_per_atom": 8.9, "centre_eV": -4.1, "lower_mark_eV": -5.8, "upper_mark_eV": -2.0}}, "states_at_the_fermi_level_per_eV_per_atom": 0.4, "mean_states_per_eV_per_atom_in_ranges_from_the_fermi_level": {"−1.5 to 0 eV": 0.72, "−0.3 to 0 eV": 0.48, "0 to 0.3 eV": 0.45, "0 to 1.5 eV": 0.68}, "shares_at_the_fermi_level_percent": {"Nb 4d": 60, "Pt 5d": 29, "the rest": 11}, "states_at_the_fermi_level_per_eV_per_atom_of_its_element": {"Nb 4d": 0.59, "Pt 5d": 0.23}}, "structure": {"cell": {"a": 2.827, "c": 20.026}, "sites": [["Mg", "1a", 0, 0, 0], ["Nb", "2g", 0, 0, 0.194], ["Nb", "2g", 0, 0, 0.3981], ["Pt", "1d", 0.5, 0.5, 0.5], ["Pt", "2h", 0.5, 0.5, 0.0953], ["Pt", "2h", 0.5, 0.5, 0.2958]], "relaxed_in": "r²SCAN", "starting_structure": "a calculated one from the Alexandria database"}, "ground_state": {"method": "r²SCAN", "program": "our DFT code", "energy_above_hull_meV_per_atom": 5, "magnetic_order": "none"}, "notes_on_the_results": {"notes": ["Within 1.5 eV of the Fermi level the density of states, per eV and atom and averaged over about 0.1 eV, is highest (1.02) at −1.30 eV. Within 1.5 eV of the Fermi level it is lowest (0.39) at +0.05 eV."]}, "run_times": {"this_property": ["Our DFT code, r²SCAN single point with density of states (10 atoms, 507 k-points, 2,116-point k-mesh for the density of states): 20 s on 16 vCPUs (AMD EPYC)."]}}